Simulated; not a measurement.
{"formula": "La2Al2Ge2C", "space_group": "C2/m", "property": "optical response and colour of a metal", "method": {"name": "r²SCAN", "program": "dft", "known_error": "In our tests on 21 metals, its reflectance near 633 nm missed the measured one by 4 percentage points in the median, but by 19 to 28 in copper, TiN and AuAl₂, and in an earlier test by 38 in VN."}, "notes": ["The spectrum is that of independent particles, without local fields or spin–orbit coupling. The free electrons' damping isn't calculated, but taken as 0.1 eV. The transitions between bands are smeared by 0.1 eV, and their lifetimes, which would smooth peaks and dips, are left out.", "A reflectance is a flat surface's at normal incidence, and the colour is that of its mirror reflection in daylight. They and ε are means over polarisations. The film is free-standing and has that mean ε, and the sunlight is AM1.5G. The sphere is far smaller than the wavelength, and a value for a range is a mean over photon energy.", "r²SCAN misplaces the f levels of La, so the transitions from or to them are unreliable."], "values": {"unscreened_plasma_energy_of_free_electrons_eV": null, "polarisation_of_plasmon_and_onset": "none, as they are those of the mean ε", "lowest_plasmon_eV": null, "interband_onset_eV": null, "reflectance_percent": {"450 nm": 49, "550 nm": 50, "633 nm": 46, "650 nm": 46}, "permittivity_at_633_nm": {"ε1": 15, "ε2": 17}, "interband_ε2": {"0.5 eV": 8.9, "0.75 eV": 8.2, "1 eV": 14, "1.25 eV": 15, "1.5 eV": 17, "2 eV": 17, "3 eV": 19, "5 eV": 10}, "colour_CIELAB": {"L*": 75, "a*": -3, "b*": -1, "C*": 3}, "sunlight_absorbed_by_an_opaque_piece_percent": 53, "daylight_through_a_10_nm_film_percent": 20, "width_of_hyperbolic_range_eV": 0.0, "absorption_of_a_small_sphere_in_water_um2_per_um3": {"400 to 700 nm": 9.4, "700 to 1350 nm": 3.1}, "mean_interband_ε2_from_800_to_2500_nm": 13}, "structure": {"cell": {"a": 11.858, "b": 4.026, "c": 7.239, "beta": 122.48}, "sites": [["La", "4i", 0.4536, 0, 0.7146], ["Al", "4i", 0.1856, 0, 0.0798], ["Ge", "4i", 0.1787, 0, 0.7058], ["C", "2a", 0, 0, 0]], "relaxed_in": "r²SCAN", "starting_structure": "a calculated one from the Alexandria database"}, "ground_state": {"method": "r²SCAN", "program": "dft", "energy_above_hull_meV_per_atom": 50, "magnetic_order": "none"}, "notes_on_the_results": {"notes": ["In this method it is a semimetal, whose few free carriers depend on how the Fermi level is smeared. Their plasma energy comes out about 1.5 eV (1.6 along b, 1.4 nearly perpendicular to the bc plane and 1.3 at 8° from c), which is too rough to count as a value, and the plasmon gets none either.", "Up to 8 eV, the mean ε₂ of the transitions between bands has a local peak of 23 at 2.4 eV. It is already over 1 at 0.3 eV, the lowest energy that is looked at, so no onset is given.", "At 633 nm, depending on the polarisation, the reflectance runs from 41 to 50%, a contrast of 9 points.", "The absorption of a small sphere of it in water has no strong, clear peak between 0.5 and 5 eV, but rises to 53 μm² per μm³ by 5 eV. The sphere's plasmon needs ε₁ near −3.5 and a small ε₂.", "From 3.04 eV to 4.12 eV, ε₁ is negative for one polarisation and positive for another. But to count as hyperbolic it has to be larger in size than ε₂ in both, and no such range is 0.05 eV wide. Within that stretch it comes nearest at 3.74 eV, where ε is −1.8 + 15i at 21° from c and 2.1 + 16i at 11° from a."]}, "run_times": {"this_property": ["r²SCAN single point with independent-particle optics (7 atoms, 432 k-points, 216-point k-mesh for the optics, 97 bands, k·p interpolation between the k-points): 69 s on 4 vCPUs (AMD EPYC)."]}}